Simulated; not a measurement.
{"formula": "La2SiO4Se", "space_group": "Pbcm", "property": "refractive index and optical absorption", "method": {"name": "r²SCAN by independent particles, moved to HSE06's gap, without excitons, local fields, phonons or spin–orbit coupling", "program": "dft", "known_error": "In our tests on 54 crystals with direct gaps over 1.2 eV, it missed the refractive index measured below the gap by 3% on average, while Abbe numbers were about a quarter too high, and absorption near the edge was often only half the measured."}, "notes": ["r²SCAN misplaces the f levels of La, so the transitions from or to them are unreliable.", "The onsets share the error of HSE06's gap. In our tests on 150 semiconductors to which it gave 1 to 4 eV, HSE06 missed the measured gap by 0.3 eV on average, and was up to about 1 eV too narrow in ionic ones.", "Coordinates of k are in the reciprocal axes of the conventional cell.", "The remaining notes are on the crystal's structure and ground state.", "The gap in r²SCAN is typically 20 to 30% too narrow, by our tests."], "values": {"refractive_index_at_long_wavelengths": 2.14, "electronic_permittivity": 4.59, "refractive_index_at_589_nm": 2.21, "refractive_index_at_589_nm_by_polarisation": {"along a": 2.24, "along b": 2.19, "along c": 2.21}, "birefringence_at_long_wavelengths": 0.053, "birefringence_at_589_nm": 0.048, "abbe_number": 21, "onset_of_direct_absorption_at_1_per_μm_eV": 3.86, "onset_above_band_gap_eV": 0.11, "onset_of_direct_absorption_at_10_per_μm_eV": 4.01, "direct_absorption_at_589_nm_per_μm": 0, "efficiency_of_an_ideal_solar_cell_0.5_μm_thick_by_direct_absorption_percent": 0.1}, "structure": {"cell": {"a": 6.303, "b": 7.346, "c": 11.221}, "sites": [["La", "4c", 0.1067, 0.25, 0], ["La", "4d", 0.3754, 0.5381, 0.25], ["Si", "4c", 0.6114, 0.25, 0], ["O", "8e", 0.2341, 0.5789, 0.0325], ["O", "8e", 0.4529, 0.2313, 0.6154], ["Se", "4d", 0.0803, 0.8989, 0.25]], "relaxed_in": "r²SCAN", "starting_structure": "a calculated one from the Materials Project"}, "ground_state": {"method": "r²SCAN", "program": "dft", "energy_above_hull_meV_per_atom": 0, "magnetic_order": "none"}, "notes_on_the_results": {"notes": ["Every transition is moved up by 0.86 eV, which makes the least direct gap 3.83 eV, as in HSE06. The band gap in HSE06 is 3.75 eV, and without phonons nothing is absorbed between the two.", "The transition across r²SCAN's least direct gap, at the zone-boundary point k = (0.5, 0, 0), is weak: its Kane energy 2|p|²/m is 0.17 eV, as a mean over polarisations (0.00 along a, 0.50 along b and 0.00 along c). That is summed over the 2 transitions within about 0.03 eV of the lowest. The first transition at that point whose mean Kane energy is 1 eV or more lies 1.16 eV higher.", "Some polarisation reaches 1 per μm at 3.83 eV, and at 3.99 eV all of them do, a spread of 0.16 eV. By axis, it is first reached at 3.99 eV along a, 3.83 eV along b and 3.87 eV along c.", "Up to 11 eV, the mean ε₂, smoothed, has peaks of 4.7 at 5.2 eV, 6.1 at 6.7 eV and 4.4 at 10.1 eV."]}, "run_times": {"this_property": ["HSE06 single point (32 atoms, 16 k-points): 37 s on 16 vCPUs (AMD EPYC).", "r²SCAN single point with independent-particle optics (32 atoms, 36 k-points, 202 empty bands): 12 min on 16 vCPUs (AMD EPYC).", "r²SCAN single point with independent-particle optics (32 atoms, 36 k-points, 1 k-point for the optics, 149 empty bands): 60 s on 4 vCPUs (AMD EPYC).", "Together these used 3.3 vCPU-hours."]}}